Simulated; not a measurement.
{"formula": "BiNiO3", "space_group": "P-1", "property": "band gap and magnetic moments under pressure", "method": {"name": "r²SCAN+U (U = 2.4 eV on Ni), from cells of slightly less and more volume with the shape and atoms relaxed, at 0 K", "program": "dft", "known_error": "In our tests of r²SCAN on nine mostly stiff crystals without moments, the gap's dE/d ln V was on average 1.0 eV from the measured one and its dE/dP 7 meV per GPa, though a soft crystal's error per GPa can be many times that, and those tests say nothing of a magnet's slopes."}, "notes": ["The slopes leave out spin–orbit coupling, which can change them.", "The remaining notes are on the crystal's structure and ground state.", "The measured crystal that matches it was made under high pressure, and may be only metastable at normal pressure.", "In our tests on oxides of divalent Mn or Ni, the gap in r²SCAN with a U was mostly too narrow, by up to 1.8 eV.", "r²SCAN+U can choose the wrong magnetic order, or give one to a crystal that really has none."], "structure": {"cell": {"a": 5.403, "b": 5.666, "c": 7.735, "alpha": 87.88, "beta": 90.05, "gamma": 88.28}, "sites": [["Bi", "2i", 0.0087, 0.445, 0.2311], ["Bi", "2i", 0.4891, 0.9406, 0.2774], ["Ni", "1a", 0, 0, 0], ["Ni", "1b", 0, 0, 0.5], ["Ni", "1e", 0.5, 0.5, 0], ["Ni", "1h", 0.5, 0.5, 0.5], ["O", "2i", 0.1434, 0.965, 0.7494], ["O", "2i", 0.1658, 0.6719, 0.0306], ["O", "2i", 0.2152, 0.7302, 0.4128], ["O", "2i", 0.3169, 0.1658, 0.086], ["O", "2i", 0.3281, 0.1874, 0.4566], ["O", "2i", 0.3933, 0.422, 0.7589]], "relaxed_in": "r²SCAN+U (U = 2.4 eV on Ni)", "starting_structure": "a measured one from the Crystallography Open Database"}, "values": {"gap_slope_with_pressure_meV_per_GPa": -28.1, "gap_slope_with_log_volume_eV": 3.36, "least_direct_gap_slope_with_log_volume_eV": 2.51, "log_moment_slope_with_log_volume": 0.1, "hydrostatic_bulk_modulus_GPa": 120}, "ground_state": {"method": "r²SCAN+U", "program": "dft", "energy_above_hull_meV_per_atom": 25, "band_gap_eV": 0.89, "band_gap_with_spin_orbit_eV": 0.9, "magnetic_order": "ferrimagnetic"}, "notes_on_the_results": {"notes": ["With 2% less and more volume (steps of 0.02 in ln V), and the shape and atoms relaxed, in the same magnetic order, the pressure changes by +2.50 and −2.28 GPa, which is a bulk modulus of 120 GPa. Each 1% of volume changes a by 0.31%, b by 0.22% and c by 0.48%, and the angles too.", "The r²SCAN+U gap changes by −67 meV when squeezed and by +68 meV when stretched, so dE/d ln V is 3.36 eV and dE/dP is −28.1 meV per GPa.", "The least direct gap changes by −50 meV when squeezed and by +50 meV when stretched, so its dE/d ln V is 2.51 eV and its dE/dP is −21.0 meV per GPa.", "The integral of the spin density's size, which is 0.38 μB per atom, changes by −0.21% when squeezed and by +0.18% when stretched, so d ln m/d ln V is 0.10.", "The remaining notes are on the crystal's structure and ground state.", "Its opposed Ni moments are equal, as in an antiferromagnet, and it counts as ferrimagnetic only because no symmetry relates their sites."]}, "run_times": {"this_property": ["r²SCAN+U relaxation in a fixed cell, 11 runs (20 atoms, 168 k-points, spin-polarised): from 3.1 min (7 steps) to 12 min (8 steps) on 16 vCPUs, summing to 73 min.", "r²SCAN+U single point with band energies, 3 runs (20 atoms, 168 k-points, bands at 68 k-points, spin-polarised): 39 to 91 s each on 16 vCPUs, summing to 2.8 min.", "Together these used 20 vCPU-hours."]}}